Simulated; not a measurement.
{"formula": "LuNiC2", "space_group": "Amm2", "property": "relaxed structure and ground state", "method": {"name": "optB86b-vdW", "program": "VASP 6.6.1", "in_general": "The crystal is relaxed with density functional theory in VASP, a plane-wave PAW code, using optB86b-vdW, a nonlocal van der Waals functional, with spin. DFT starts from a learned potential's guess (PET-MAD or PET-OMat) where that lies near the starting structure, and from the starting structure too where the guess goes far. A few collinear magnetic orders are tried wherever a moment survives, and the relaxation keeps the starting symmetry unless such an order lowers it. All this is at 0 K, for perfectly ordered crystals, without zero-point energy, spin–orbit coupling or a Hubbard U. VASP gives the energies, forces and stresses, and our own optimiser moves the atoms and the cell, with the stress corrected for the finite cutoff."}, "structure": {"cell": {"a": 3.435, "b": 4.473, "c": 5.938}, "sites": [["Lu", "2a", 0, 0, 0], ["Ni", "2b", 0.5, 0, 0.3893], ["C", "4e", 0.5, 0.1541, 0.6996]], "relaxed_in": "optB86b-vdW", "starting_structure": "a calculated one from the Materials Project", "before_relaxation": {"space_group": "Amm2", "cell": {"a": 3.448, "b": 4.457, "c": 5.914}, "sites": [["Lu", "2a", 0, 0, 0], ["Ni", "2b", 0.5, 0, 0.3907], ["C", "4e", 0.5, 0.1541, 0.7007]]}}, "values": {"volume_Å3_per_atom": 11.4, "density_g_per_cm3": 9.38, "formation_energy_eV_per_atom": -0.384, "band_gap_eV": 0.0, "magnetic_order": "none"}, "notes_on_the_results": {"notes": ["Relaxed LuNiC₂: space group Amm2, 4 atoms in the primitive cell, 11.40 Å³ per atom, 9.38 g/cm³", "Neighbours: Lu has 8 C (4 at 2.57 and 4 at 2.60 Å) and 6 Ni (2 at 2.88 and 4 at 2.90 Å). Ni has 4 C (2 at 1.91 and 2 at 1.97 Å) and 6 Lu (2 at 2.88 and 4 at 2.90 Å). C has 1 C at 1.38 Å, 2 Ni at 1.91 and 1.97 Å and 4 Lu (2 at 2.57 and 2 at 2.60 Å). The shortest Lu–Lu distance is 3.43 Å and Ni–Ni 3.43 Å.", "Formation energy: −0.384 eV per atom, from hcp Lu (space group P6_3/mmc), ferromagnetic fcc Ni (space group Fm-3m) and graphite (space group P6_3/mmc).", "Magnetism: no moments. No lower state came from starting with parallel spins.", "Band gap (optB86b-vdW): none, so it is a metal. The density of states at the Fermi level, averaged over about 0.1 eV, is 0.26 per eV per atom."]}, "run_times": {"this_calculation": ["VASP, optB86b-vdW single point, 4 runs (4 atoms, light settings): from 22 s (490 k-points) to 57 s (490 k-points, spin-polarised) on 16 vCPUs, summing to 2.6 min.", "The learned potential PET-OMat, finite-difference Hessian to precondition DFT's relaxation, 2 runs (4 atoms): 10 s each on 4 vCPUs (AMD EPYC).", "VASP, optB86b-vdW relaxation, 2 runs (4 atoms, 3 steps): 96 s (448 k-points) and 4.0 min (2,304 k-points) on 16 vCPUs.", "VASP, optB86b-vdW single point with band energies (4 atoms, 972 k-points, bands at 386 k-points): 74 s on 16 vCPUs (AMD EPYC).", "Together these used 2.5 vCPU-hours."]}}